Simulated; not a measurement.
{"material": "amorphous SiO₂/largely crystalline HfO₂ with an oxide layer of 50% Pa and 50% Ta, at 3.6×10¹⁴ cations/cm²", "family": "thinner and thicker dipole layers between amorphous silica and largely crystalline hafnia", "design": {"dopant": "Ta", "codopant": "Pa", "share": 50, "cations": 4}, "added_cations_1e14_per_cm2": {"Pa": 1.81, "Ta": 1.81}, "method": "Learned potentials made this structure. NEP89 quenched the two films, and PET-MAD relaxed them, and then, with every mass set to 25 u, melted the middle of the stack at 5000 K, held it at 3200 K for 4.5 ps, cooled it to 1400 K in 9 ps and then to 100 K, and relaxed it. r²SCAN at 500 eV (PAW, Γ point, dipole correction) then relaxed it for up to 12 steps, towards 0.12 eV/Å. Atoms tagged 0 stayed where the potentials put them, and those tagged 2 moved as one body. The undoped stacks' and crystalline oxides' values were calculated beforehand in the DFT code, with the same PAW files. A threshold shift is the vacuum step of a blank, which is the same stack with a layer of HfO₂, less this stack's. The blank's layer has as many cations as this one. What HSE06 adds to the blank is taken from a blank with eight. No cell was tested for whether bonds still join the silica to the hafnia.", "check_against_measurements": "At this dose the method failed its check. With La, Al and Y, mean shifts from the blank were 0.165 V off, where predicting no shift gives 0.166, though the three came out in the measured order. From the stack with no layer, which wasn't the check's zero, they were 0.05 V off. The measured values were interpolated or scaled from other doses, and the other elements and quantities are unchecked at this one. No measured shift was compared for Pa. Measured with Ta alone, in other stacks: about +0.1 V from a cap of unknown dose (Sato et al., VLSI Symposium 2008).", "limits": "There is no silicon channel, gate metal or fixed charge, and the layer was put at the interface by hand. The potentials have no explicit long-range electrostatics. PET-MAD's energies favour large dipoles more than r²SCAN's do, so it probably exaggerates differences between layers. The slab's free faces can set its gap. The melt's height is fixed by an assumed volume for each oxide, which the added thickness mostly repeats.", "note": "This is one small glass. Its step scatters from glass to glass by 0.6 to 1.2 V, depending on the layer, so only the mean of many is a prediction. A state's shares are as the DFT code divides it among the atoms, and another division would give other shares.", "zero_of_the_shifts": "The blank only adds HfO₂ to HfO₂, which should shift nothing, yet its vacuum step lies 0.21 ± 0.05 V from that of the stack with no layer, for an unknown cause. So the zero of these shifts is unsure by about that much, and those from the blank were mostly more negative than the measured ones.", "threshold_shift_of_all_cells_V": {"mean": -0.216, "standard_error": 0.064, "cells": 125, "mean_from_the_stack_with_no_layer": -0.003}, "r2SCAN": {"vacuum_step_hafnia_less_silica_eV": -1.551, "slab_gap_eV": 3.221, "highest_filled_state_shares": {"Si": 0.0, "O": 0.95, "Hf": 0.04, "Ta": 0.0, "Pa": 0.0}, "lowest_empty_state_shares": {"Si": 0.0, "O": 0.13, "Hf": 0.03, "Ta": 0.01, "Pa": 0.84}, "threshold_shift_V": 0.539, "largest_force_left_eV_per_angstrom": 0.118, "dopants": {"Pa": {"effective_coordination_number": 3.8, "oxygen_bond_angstrom": 2.094, "share_of_its_oxygens_on_Si": 0.0, "share_of_its_oxygens_on_Hf": 0.88}, "Ta": {"effective_coordination_number": 4.69, "oxygen_bond_angstrom": 1.923, "share_of_its_oxygens_on_Si": 0.09, "share_of_its_oxygens_on_Hf": 0.91}}, "Si_O_Si_bridges": 42, "oxygens_on_one_Si": 12, "O_O_bonds": 0}, "structure_from_the_learned_potentials": {"cell_angstrom": [10.5, 10.5, 28.0], "elements": "Si O Si Si Si O O O O Si O O Si O O O O O Si O O Si O O Si Si O Si O Si O O O O Si O O Si O Si O O O Si Si O Si Si Si O Si O O O Si O O O O O O O O Si O O O O O Si O O Hf O Hf O O O O O O Hf O O O Hf Hf O Hf O O Hf Hf Hf O O Hf O Hf O O Hf Hf Hf O Hf O O O Hf O O Hf Hf Hf O O O O O O Hf O O Hf O O O O O O O O O O Hf O O Hf Hf O O O O Ta O O Ta O O Pa O O O O Pa O O", "tags": "00001001110001000001110011011001110110111000011011000011100110111100100022121212221221212222211121112112212222112212212112211122222111111211111111111111111111", "positions_angstrom": [[8.664, 9.329, 6.184], [10.185, 8.838, 6.124], [7.684, 6.596, 6.038], [7.259, 2.282, 8.463], [3.289, 10.432, 10.794], [2.057, 10.131, 6.105], [5.978, 1.662, 7.67], [6.852, 5.211, 13.126], [5.627, 9.856, 13.939], [2.889, 2.398, 9.026], [9.453, 3.037, 5.191], [3.985, 9.291, 7.581], [4.941, 5.082, 6.211], [7.798, 9.233, 12.379], [10.035, 4.465, 7.44], [1.264, 8.725, 8.169], [8.048, 9.364, 7.704], [1.68, 3.224, 8.237], [7.469, 8.053, 8.504], [3.574, 10.279, 12.367], [3.365, 7.508, 9.35], [3.277, 2.151, 14.401], [6.226, 5.941, 5.694], [8.746, 0.332, 5.574], [5.397, 4.438, 9.13], [5.715, 5.789, 12.05], [8.416, 2.32, 7.348], [7.15, 2.222, 11.388], [4.183, 3.338, 9.261], [5.539, 1.998, 6.124], [4.389, 0.881, 5.853], [0.414, 5.109, 12.404], [1.212, 7.046, 10.592], [7.502, 1.56, 9.9], [3.386, 0.126, 6.895], [2.943, 1.584, 10.542], [0.238, 4.88, 9.799], [2.026, 5.938, 6.058], [8.754, 6.798, 12.107], [3.99, 9.837, 13.871], [6.844, 3.81, 8.8], [6.88, 1.986, 5.201], [7.811, 8.13, 5.436], [4.512, 8.522, 8.882], [0.859, 4.606, 8.354], [7.222, 1.164, 12.627], [7.107, 10.269, 13.39], [1.22, 8.806, 6.548], [1.18, 5.438, 11.01], [5.625, 5.337, 10.453], [9.922, 4.499, 5.811], [8.8, 5.603, 5.415], [1.813, 5.718, 7.659], [5.887, 7.891, 8.363], [7.656, 7.854, 11.6], [8.313, 3.315, 11.669], [4.331, 5.305, 12.671], [4.932, 5.23, 7.814], [3.539, 5.602, 5.592], [1.984, 9.552, 10.429], [5.94, 7.52, 16.956], [0.9, 5.006, 5.294], [4.57, 9.744, 10.019], [1.868, 8.149, 9.597], [7.928, 8.098, 10.025], [3.514, 8.412, 14.447], [4.967, 3.49, 5.9], [1.839, 7.519, 5.805], [7.95, 10.146, 14.785], [8.409, 1.913, 5.777], [7.998, 6.759, 7.652], [3.024, 1.074, 8.138], [6.186, 5.351, 21.284], [7.298, 3.601, 20.993], [4.956, 0.002, 18.67], [10.019, 0.099, 20.796], [3.72, 9.032, 18.378], [7.628, 1.852, 22.807], [5.449, 5.31, 19.086], [4.819, 1.848, 22.759], [10.018, 3.594, 20.791], [3.522, 0.098, 22.382], [9.97, 6.535, 17.19], [2.05, 0.098, 20.99], [7.299, 0.103, 20.994], [7.215, 9.034, 16.446], [0.934, 1.848, 21.272], [3.092, 6.584, 17.701], [0.936, 8.848, 21.275], [2.377, 8.849, 22.805], [2.377, 1.851, 22.798], [8.774, 3.598, 22.38], [0.936, 5.347, 21.273], [1.991, 2.2, 17.536], [7.256, 3.36, 15.355], [1.417, 7.869, 16.367], [6.187, 8.852, 21.282], [0.675, 8.9, 19.113], [4.818, 7.344, 18.613], [6.151, 8.862, 19.212], [4.77, 0.101, 20.799], [1.098, 7.101, 18.272], [0.821, 3.785, 14.778], [8.773, 0.101, 22.382], [7.63, 5.349, 22.809], [10.007, 0.125, 18.628], [10.071, 1.849, 22.752], [4.82, 5.35, 22.758], [2.048, 7.098, 20.991], [6.183, 1.852, 21.283], [7.966, 7.305, 15.343], [0.407, 3.492, 16.836], [3.522, 7.097, 22.383], [3.52, 3.598, 22.382], [3.114, 6.845, 15.631], [10.017, 7.097, 20.792], [4.82, 8.848, 22.755], [6.251, 0.233, 17.092], [2.377, 5.348, 22.804], [0.641, 5.286, 19.158], [5.998, 2.017, 19.143], [8.776, 7.099, 22.383], [7.63, 8.855, 22.809], [8.922, 9.436, 17.343], [9.864, 3.696, 18.605], [1.659, 5.648, 14.963], [4.769, 7.099, 20.799], [10.072, 5.346, 22.748], [4.769, 3.599, 20.8], [2.049, 3.6, 20.987], [10.072, 8.844, 22.751], [9.509, 4.853, 14.576], [8.691, 1.485, 16.241], [8.136, 4.131, 17.782], [8.767, 1.769, 18.742], [3.861, 3.475, 12.022], [0.072, 1.835, 14.364], [7.298, 7.102, 20.999], [7.268, 2.301, 17.337], [8.884, 4.903, 12.644], [2.582, 2.835, 15.701], [5.516, 3.506, 17.079], [2.237, 2.884, 13.306], [0.658, 0.54, 16.897], [4.65, 3.57, 18.728], [6.124, 7.352, 11.887], [2.893, 3.882, 18.308], [9.916, 0.454, 15.365], [4.639, 2.677, 13.796], [3.311, 0.555, 14.748], [10.137, 7.212, 15.282], [10.348, 9.188, 14.6], [0.755, 1.896, 19.13], [4.755, 5.673, 15.403], [3.673, 1.512, 18.277], [6.689, 5.17, 15.607], [2.513, 4.56, 10.926], [5.653, 2.81, 11.359]]}, "structure_after_r2SCAN": {"cell_angstrom": [10.5, 10.5, 28.0], "elements": "Si O Si Si Si O O O O Si O O Si O O O O O Si O O Si O O Si Si O Si O Si O O O O Si O O Si O Si O O O Si Si O Si Si Si O Si O O O Si O O O O O O O O Si O O O O O Si O O Hf O Hf O O O O O O Hf O O O Hf Hf O Hf O O Hf Hf Hf O O Hf O Hf O O Hf Hf Hf O Hf O O O Hf O O Hf Hf Hf O O O O O O Hf O O Hf O O O O O O O O O O Hf O O Hf Hf O O O O Ta O O Ta O O Pa O O O O Pa O O", "tags": "00001001110001000001110011011001110110111000011011000011100110111100100022121212221221212222211121112112212222112212212112211122222111111211111111111111111111", "positions_angstrom": [[8.664, 9.329, 6.184], [10.185, 8.838, 6.124], [7.684, 6.596, 6.038], [7.259, 2.282, 8.463], [3.306, 10.492, 10.751], [2.057, 10.131, 6.105], [5.978, 1.662, 7.67], [6.799, 5.467, 13.076], [5.621, 10.125, 13.983], [2.889, 2.41, 9.006], [9.453, 3.037, 5.191], [3.985, 9.291, 7.581], [4.941, 5.082, 6.211], [7.691, 9.444, 12.326], [10.035, 4.465, 7.44], [1.264, 8.725, 8.169], [8.048, 9.364, 7.704], [1.68, 3.224, 8.237], [7.469, 8.053, 8.504], [3.64, 10.455, 12.314], [3.354, 7.53, 9.375], [3.222, 2.386, 14.248], [6.226, 5.941, 5.694], [8.746, 0.332, 5.574], [5.408, 4.456, 9.129], [5.666, 5.971, 11.98], [8.416, 2.32, 7.348], [7.182, 2.392, 11.33], [4.161, 3.38, 9.271], [5.539, 1.998, 6.124], [4.389, 0.881, 5.853], [0.379, 5.132, 12.387], [1.154, 7.112, 10.602], [7.547, 1.611, 9.91], [3.386, 0.126, 6.895], [2.93, 1.625, 10.504], [0.201, 4.924, 9.779], [2.026, 5.938, 6.058], [8.76, 7.046, 12.176], [3.986, 10.106, 13.84], [6.845, 3.819, 8.783], [6.88, 1.986, 5.201], [7.811, 8.13, 5.436], [4.512, 8.522, 8.882], [0.859, 4.606, 8.354], [7.243, 1.404, 12.614], [7.079, 10.511, 13.354], [1.22, 8.806, 6.548], [1.136, 5.499, 10.977], [5.621, 5.432, 10.408], [9.922, 4.499, 5.811], [8.8, 5.603, 5.415], [1.813, 5.718, 7.659], [5.887, 7.891, 8.363], [7.625, 8.038, 11.584], [8.292, 3.538, 11.589], [4.277, 5.476, 12.572], [4.932, 5.23, 7.814], [3.539, 5.602, 5.592], [2.005, 9.586, 10.441], [5.955, 7.853, 16.842], [0.9, 5.006, 5.294], [4.577, 9.772, 9.993], [1.861, 8.188, 9.607], [7.956, 8.162, 10.012], [3.509, 8.678, 14.371], [4.967, 3.49, 5.9], [1.839, 7.519, 5.805], [7.949, 10.48, 14.724], [8.409, 1.913, 5.777], [7.998, 6.759, 7.652], [3.024, 1.074, 8.138], [6.096, 5.888, 21.086], [7.208, 4.138, 20.796], [4.86, 0.521, 18.471], [9.929, 0.635, 20.598], [3.671, 9.535, 18.131], [7.538, 2.389, 22.61], [5.396, 5.813, 18.899], [4.729, 2.385, 22.562], [9.928, 4.131, 20.594], [3.432, 0.635, 22.185], [9.875, 7.07, 17.05], [1.959, 0.634, 20.793], [7.209, 0.64, 20.796], [7.16, 9.465, 16.4], [0.844, 2.385, 21.075], [3.034, 7.064, 17.597], [0.846, 9.385, 21.078], [2.287, 9.386, 22.608], [2.287, 2.388, 22.601], [8.684, 4.135, 22.183], [0.846, 5.884, 21.076], [1.903, 2.722, 17.36], [7.183, 3.832, 15.235], [1.353, 8.232, 16.164], [6.097, 9.389, 21.084], [0.626, 9.44, 18.924], [4.751, 7.838, 18.452], [6.084, 9.389, 18.996], [4.68, 0.638, 20.602], [1.009, 7.62, 18.105], [0.82, 4.168, 14.481], [8.683, 0.637, 22.185], [7.54, 5.886, 22.612], [9.945, 0.642, 18.451], [9.981, 2.386, 22.554], [4.73, 5.887, 22.561], [1.958, 7.635, 20.794], [6.093, 2.388, 21.085], [7.981, 7.765, 15.257], [0.35, 3.968, 16.647], [3.432, 7.634, 22.186], [3.43, 4.135, 22.185], [3.067, 7.144, 15.53], [9.926, 7.634, 20.594], [4.73, 9.385, 22.558], [6.179, 0.729, 16.912], [2.287, 5.885, 22.607], [0.575, 5.803, 18.966], [5.935, 2.52, 18.958], [8.686, 7.636, 22.186], [7.54, 9.392, 22.612], [8.802, 9.916, 17.339], [9.787, 4.228, 18.383], [1.622, 6.017, 14.777], [4.679, 7.636, 20.601], [9.982, 5.883, 22.551], [4.679, 4.135, 20.603], [1.959, 4.137, 20.79], [9.982, 9.38, 22.554], [9.474, 5.259, 14.512], [8.63, 1.898, 16.073], [8.041, 4.668, 17.559], [8.708, 2.326, 18.532], [3.89, 3.636, 11.876], [-0.046, 2.26, 14.138], [7.208, 7.639, 20.802], [7.204, 2.732, 17.143], [8.774, 5.115, 12.634], [2.514, 3.176, 15.484], [5.466, 4.001, 16.918], [2.225, 3.086, 13.11], [0.592, 1.019, 16.716], [4.568, 4.061, 18.544], [6.08, 7.528, 11.773], [2.84, 4.416, 18.033], [9.868, 0.886, 15.185], [4.615, 2.811, 13.642], [3.242, 0.808, 14.677], [10.097, 7.583, 15.088], [10.307, 9.6, 14.506], [0.683, 2.435, 18.949], [4.734, 6.047, 15.296], [3.585, 2.064, 18.175], [6.678, 5.64, 15.672], [2.494, 4.689, 10.828], [5.685, 2.952, 11.242]]}, "run_times": ["melt and quench of 2 cells with the learned potential PET-MAD, 64 runs (158 atoms): 1,996 to 6,061 s each on 4 vCPUs (AMD EPYC, Intel Xeon).", "r²SCAN relaxation, 128 runs (158 atoms): 222 to 3,724 s each on 16 vCPUs (AMD EPYC, Intel Xeon).", "HSE06 single point, 4 runs (158 atoms): 370 to 707 s each on 16 vCPUs (AMD EPYC, Intel Xeon)."]}